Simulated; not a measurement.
{"what": "Modifying a surface, as before an etch: O replaced by 2 F, on bare rutile GeO₂(110)", "coverage": "3 exchanges in the cell, which is 2.8 per nm², or 1/2 for each (1×1) cell of the unreconstructed face", "series": "The coverage changes, through 1, 2, 3, 4, 6 and 9 in the cell.", "method": "Plane-wave PAW DFT in our DFT code, with a smooth cutoff centred on 570 eV, a Γ-centred 2×2 mesh, a dipole correction, and Gaussian smearing of 0.02 eV, extrapolated to zero. Slabs and gases were relaxed in r²SCAN+rVV10. RPBE, rev-vdW-DF2 and HSE06 are single points on the r²SCAN+rVV10 structures and lattice, and of those only rev-vdW-DF2 has dispersion. The cell keeps the untreated lattice, so a modified layer can be strained. Energies have no zero-point, thermal or spin–orbit terms, and none is a barrier. Each slab's energy had a search for lower electronic states, spin-polarised ones included (a lighter one in HSE06). Each gas is the lowest of a few shapes, in each functional's own lowest spin, which needn't be the measured ground state.", "starting_surface": "Ge₄₈O₉₆, over 107.1 Å². The slab was cut from the bulk crystal, with 4 trilayers, of which the lowest 2 are held. Its back is bare and relaxed. Binding on this face changes with the number of layers. On the bare slab, split water is bound about 0.1 eV (7%) more weakly than with five or six.", "search": "Basin hopping with short anneals, on the learned potentials PET-MAD-XS and PET-MAD-S (1.6), which have no spin, tried 9,104 structures, with the added atoms on the surface, in its bonds and beneath it. The lowest structures at a lower coverage (repeated at other sites) and with other added elements were also tried here, first on a learned potential. The surface's own atoms could move, but none was added or lost beyond the exchange, which fixes only the net composition. A structure didn't count if a molecule had come off, if two like added atoms had bonded, if one lay among the held atoms, or if it stood over 6 Å above the starting top. DFT calculated 16 of them and relaxed 7, with PET-MAD-S choosing the optimiser's steps. The lowest in this cell needn't be the real surface's form, nor one that it can reach.", "known_errors": "This surface's values haven't been checked against measurements. On elemental metals, r²SCAN+rVV10 overbound 14 measured adatoms by a mean 12% of their bonds (0.41 eV), and RPBE erred by 5%. Against nine measured enthalpies of reactions among main-group gases, the bare electronic energies were off by a mean 2% (0.16 eV) in r²SCAN+rVV10, 8% in RPBE, 5% in rev-vdW-DF2 and 2% in HSE06. Against four of tungsten's fluorides, which also lack spin–orbit coupling, r²SCAN+rVV10 overbound by a mean 7% (0.9 eV). Removal energies haven't been checked against measurements, and aren't etch rates. They can jump by several eV between coverages, with how well the hole heals. Of about 1,600 whose remaining atoms another calculation also reached, a fifth were over 10% lower with the rest in its lowest known form. RPBE's removal energies can be far below the others'. In one test each on Si, TiN and HfO₂, relaxing the slabs in RPBE at its own volume raised them by 1, 5 and 19% (up to 0.65 eV), which closed under a fifth of that difference. A second search, twice as hard and from another seed, ended over 0.05 eV a cell above or below the first in 3 of 78 plain overlayers, and in 33 of 76 rebuilt layers. Those 33 differed by a median 3% of the mean reaction energy (0.04 eV), and four by over 10%. On the same structures and one k-point, VASP differed from our DFT code by a mean 0.7% in both 173 reaction energies (0.01 eV) and 100 removal energies (0.03 eV).", "lowest_structure_in_r²SCAN+rVV10": "The added atoms lie on the surface, and break none of its back bonds.", "reaction_energies_eV (negative is downhill)": [{"reaction": "O(surface) + 2 HF(g) → 2 F(surface) + H₂O(g)", "mean_from_the_starting_surface": {"r²SCAN+rVV10": -1.6, "RPBE": -0.93, "rev-vdW-DF2": -1.26, "HSE06": -1.3}, "methods_on_its_sign": "they agree", "mean_from_2_to_3_in_the_cell": {"r²SCAN+rVV10": -1.44, "RPBE": -0.79, "rev-vdW-DF2": -1.11, "HSE06": -1.12}}, {"reaction": "O(surface) + F₂(g) → 2 F(surface) + 1/2 O₂(g)", "mean_from_the_starting_surface": {"r²SCAN+rVV10": -4.74, "RPBE": -3.97, "rev-vdW-DF2": -4.26, "HSE06": -4.5}, "methods_on_its_sign": "they agree"}], "taking_off_an_atom": {"about": "The energy to take one atom of the surface into the gas, alone or with ligands from within 5 Å. PET-MAD-S ranked up to 12 unlike atoms that have enough within that reach, mostly with only their own and the nearest others, and DFT relaxed what the easiest of those left behind. That had no further search, so each value is an upper bound on its reaction's energy in this cell. A lone atom was taken from a modified site. Bonds and moves are net changes, since a like atom can drop into the hole. Only these products were tried.", "from_this_surface": [{"leaves_as": "GeF₄(g)", "its_unpaired_electrons_in_r²SCAN+rVV10": 0, "energy_eV": {"r²SCAN+rVV10": 4.47, "RPBE": 1.53, "rev-vdW-DF2": 3.48, "HSE06": 3.23}, "methods_on_the_sign": "they agree", "bonds_cut": {"Ge–O": 5, "Ge–F": 5}, "net_bonds_gained_by_the_rest": {"Ge–O": 1}, "its_ligands": "It had 1 of its 4 ligands, and took 3 from other atoms.", "atoms_tried": 3, "largest_move_of_the_rest_Å": 2.79}]}, "the_modified_layer": {"about": "All in r²SCAN+rVV10, as means over each group. For the surface's own atoms, two numbers are the values before and after the modification. Bonds are judged by distance. A back bond joins two of the starting surface's atoms, other than H and terminal groups, and counts as broken once it's 25% longer or another atom has gone into it. ICOHP (more negative for a stronger covalent bond, and not a bond energy) and the bond order ICOBI come from our DFT code's own, still provisional projection, and compare only between bonds of the same elements. Bader's charges are left out where their basins are in doubt. Löwdin's depend on the projection, and show only trends.", "added_atoms": [{"atoms": "3 F, bonded to 2 Ge", "height_over_those_Å": 1.21, "Bader_charge_e": -0.72, "Löwdin_charge_e": -0.41, "F–Ge": {"length_Å": 1.922, "ICOHP_eV": -4.49, "ICOBI": 0.37}}, {"atoms": "3 F, bonded to 1 Ge", "height_over_those_Å": 1.73, "Bader_charge_e": -0.71, "Löwdin_charge_e": -0.48, "F–Ge": {"length_Å": 1.729, "ICOHP_eV": -7.5, "ICOBI": 0.64}}], "lowest_and_highest_added_atom_over_the_starting_top_Å": [-0.01, 0.58], "mean_distance_to_the_nearest_like_added_atom_Å": {"F": 3.08}, "the_surface's_atoms": [{"atoms": "9 Ge, bonded to 1 F of the added atoms", "rise_Å": 0.01, "Bader_charge_e": [2.54, 2.61], "change_of_Löwdin_charge_e": 0.05, "back_bonds_an_atom": {"before": 5.7, "kept": 5.0, "lost_in_the_exchange": 0.7}, "kept_back_bonds": {"to": "O", "length_Å": [1.907, 1.9], "ICOHP_eV": [-5.55, -5.65], "ICOBI": [0.529, 0.528]}}], "broken_back_bonds_in_the_cell": 0}, "levels_eV": {"about": "The edges are the highest filled and lowest empty levels on the mesh, from the vacuum over the top face. The whole slab's are often states of its untreated back, so the upper half's take only levels with a third or more of their weight above about the starting slab's middle, and can jump by 1 eV or more as a level crosses that share. They are a thin slab's, which may be surface states, and aren't the bulk's ionisation energy or electron affinity.", "edges": {"r²SCAN+rVV10": {"before": {"whole_slab": [-8.27, -5.98], "upper_half": [-8.28, -5.98]}, "after": {"whole_slab": [-8.97, -6.59], "upper_half": [-9.12, -5.98]}}, "HSE06": {"before": {"whole_slab": [-9.12, -5.65], "upper_half": [-9.13, -5.65]}, "after": {"whole_slab": [-9.86, -6.29], "upper_half": [-10.05, -5.67]}}}, "rise_of_the_vacuum_level_over_the_held_atoms'_potential": {"r²SCAN+rVV10": 0.71, "RPBE": 0.73, "rev-vdW-DF2": 0.71, "HSE06": 0.75}}, "other_structures": {"others_that_r²SCAN+rVV10_relaxed_to_within_0.01_to_0.2_eV_a_cell": 2, "some_with_other_sites_or_bonds (which needn't be the next lowest)": [{"r²SCAN+rVV10_energy_above_this_one_eV_a_cell": 0.71, "added_atoms": "3 F bonded to 1 Ge; 2 F bonded to 2 Ge; 1 F bonded to 2 Ge, with at least one of those over 0.6 Å above it. Broken bonds of the surface's own: 0."}]}, "structure": {"about": "Relaxed in r²SCAN+rVV10, in Cartesian Å, and without its 102 deepest atoms.", "cell": [[10.619, 0.0, 0.0], [3.333, 10.083, 0.0], [0.0, 0.0, 31.0]], "added": ["F 6.50 0.80 14.50", "F 11.15 4.17 14.50", "F 5.18 7.53 14.50", "F 2.30 1.71 13.92", "F 11.60 8.43 13.92", "F 6.95 5.07 13.92"], "others": ["O 4.68 3.32 13.86", "O 3.36 10.04 13.86", "O 9.33 6.68 13.86", "Ge 11.12 4.20 12.78", "Ge 6.47 0.84 12.78", "Ge 5.15 7.56 12.78", "O 9.21 4.28 12.72", "O 3.24 7.64 12.72", "O 4.56 0.92 12.72", "O 11.64 6.04 12.72", "O 5.68 9.40 12.72", "O 6.99 2.68 12.72", "Ge 3.54 2.54 12.71", "Ge 8.19 5.91 12.71", "Ge 12.84 9.27 12.71", "Ge 1.12 0.79 12.71", "Ge 5.77 4.15 12.71", "Ge 10.42 7.52 12.71", "O 10.64 2.36 12.68", "O 4.67 5.72 12.68", "O 9.32 9.09 12.68", "O 2.40 4.08 12.68", "O 7.05 7.44 12.68", "O 8.37 0.72 12.68", "Ge 8.81 2.50 12.44", "Ge 2.84 5.86 12.44", "Ge 7.49 9.22 12.44", "O 2.32 1.69 11.53", "O 6.97 5.05 11.53", "O 11.62 8.41 11.53", "O 3.35 10.05 11.41", "O 4.67 3.33 11.41", "O 9.32 6.69 11.41", "O 11.11 4.21 10.74", "O 5.15 7.57 10.74", "O 6.46 0.85 10.74", "O 8.80 2.51 10.65", "O 2.83 5.87 10.65", "O 7.48 9.24 10.65"]}, "run_times": ["r²SCAN+rVV10 relaxation of the starting surface in our DFT code, with other functionals' single points (144 atoms): 1,311 s on 16 vCPUs (Intel Xeon).", "r²SCAN+rVV10 relaxations of a gas in our DFT code, with other functionals' single points, 5 runs (2 to 5 atoms): 71 to 1,851 s each on 8 vCPUs (AMD EPYC).", "relaxations with the treatment undone, on the learned potential PET-MAD-S (1.6): 108 s on 16 vCPUs (Intel Xeon 6975P-C).", "HSE06 single points in our DFT code, from r²SCAN+rVV10's states, 2 runs (144 to 147 atoms): 51 to 81 s each on one H100.", "basin hopping on the learned potentials PET-MAD-XS and PET-MAD-S (1.6), 2 runs (147 atoms): 3,067 to 3,226 s each on 16 vCPUs (AMD EPYC).", "r²SCAN+rVV10 relaxations of a coverage's candidates in our DFT code, with other functionals' single points (147 atoms): 1,544 s on 16 vCPUs (AMD EPYC).", "relaxations with a learned potential, and not DFT, 3 runs (147 atoms): 1 to 2 s each on one shared H100.", "r²SCAN+rVV10 relaxations of the surfaces that products leave behind, in our DFT code, with other functionals' single points (142 atoms): 1,041 s on 16 vCPUs (Intel Xeon 6975P-C)."]}